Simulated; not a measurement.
{"formula": "Ba3Pt7Au2", "space_group": "R-3m", "property": "Mössbauer parameters", "of": {"nucleus": "197Au"}, "method": {"name": "r²SCAN", "program": "dft", "known_error": "Those of linear gold(I) were 11 to 38% too small, and those of square-planar gold(III) up to 1.9 mm/s off, most of all where the measured one is near zero."}, "notes": ["Spin–orbit coupling is left out, which can move the gradients at and beside Pt and Au. In our tests it moved some heavy elements' by next to nothing, and Bi's in Bi₂Se₃ by over half.", "The line was fitted to shifts from −1.47 to +2.45 mm/s, so one outside that range may be further off."], "values": {"sites": {"Au": {"isomer_shift_mm_per_s": null, "quadrupole_splitting_mm_per_s": -2.99, "Vzz_1e21_V_per_m2": -28.2, "asymmetry": 0, "Vzz_axis": "along c"}}}, "structure": {"cell": {"a": 5.635, "c": 27.243}, "sites": [["Ba", "3a", 0, 0, 0], ["Ba", "6c", 0, 0, 0.1405], ["Pt", "3b", 0, 0, 0.5], ["Pt", "18h", 0.1667, 0.8333, 0.4166], ["Au", "6c", 0, 0, 0.3324]], "relaxed_in": "r²SCAN", "starting_structure": "a calculated one from the Alexandria database"}, "ground_state": {"method": "r²SCAN", "program": "dft", "energy_above_hull_meV_per_atom": 0, "magnetic_order": "none"}, "notes_on_the_results": {"notes": ["The parameters are for atoms at rest. Velocities are for the γ ray of 77.3 keV. The splitting has the sign of eQVzz, for the ground level's tabulated quadrupole moment Q of +547 mb (Stone, IAEA, INDC(NDS)-0833, 2021).", "At Au the isomer shift comes out as +2.52 mm/s.", "By Löwdin's projections in the DFT code, Au's d orbitals hold 9.67 electrons, and dxy + dx²−y² − (dxz + dyz)/2 − dz² is +0.06, with z along the axis of Vzz. These counts move charge from anions to cations, so they compare only between sites with like neighbours, and to about 0.03 electron. A positive imbalance makes Vzz more positive, but uneven p orbitals, which aren't counted, often outweigh it.", "The isomer shift is against a source in Pt, from the density at the nucleus by a straight line that is fitted to the measured shifts of 12 sites. It misses those by nearly a fifth of their range, so the shift isn't given as a value."]}, "run_times": {"this_property": ["r²SCAN single point with electric field gradients (12 atoms, 864 k-points): 2.1 min on 4 vCPUs (Intel Xeon).", "r²SCAN single point with electric field gradients on a coarser k-mesh as a check (12 atoms, 392 k-points): 35 s on 4 vCPUs (Intel Xeon).", "r²SCAN single point (12 atoms, 392 k-points): 39 s on 4 vCPUs (AMD EPYC).", "Together these used 14 vCPU-minutes."]}}